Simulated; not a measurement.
{"formula": "NbO2", "space_group": "I4_1/a", "property": "relaxed structure and ground state", "method": {"name": "SCAN", "program": "VASP 6.6.1", "in_general": "The crystal is relaxed with density functional theory in VASP, a plane-wave PAW code, using SCAN, a meta-GGA functional, with spin. DFT starts from a learned potential's guess (PET-MAD or PET-OMat) where that lies near the starting structure, and from the starting structure too where the guess goes far. A few collinear magnetic orders are tried wherever a moment survives, and the relaxation keeps the starting symmetry unless such an order lowers it. All this is at 0 K, for perfectly ordered crystals, without zero-point energy, spin–orbit coupling, a Hubbard U or long-range dispersion forces. VASP gives the energies, forces and stresses, and our own optimiser moves the atoms and the cell, with the stress corrected for the finite cutoff."}, "structure": {"origin_choice": 2, "cell": {"a": 13.7, "c": 5.994}, "sites": [["Nb", "16f", 0.1134, 0.1239, 0.4738], ["Nb", "16f", 0.1254, 0.3843, 0.22], ["O", "16f", 0.0131, 0.3747, -0.0111], ["O", "16f", 0.0264, 0.3757, 0.503], ["O", "16f", 0.1254, 0.0236, 0.7485], ["O", "16f", 0.1248, 0.0128, 0.2572]], "relaxed_in": "SCAN", "starting_structure": "a measured one from the Crystallography Open Database", "before_relaxation": {"space_group": "I4_1/a", "origin_choice": 2, "cell": {"a": 13.7, "c": 5.987}, "sites": [["Nb", "16f", 0.118, 0.125, 0.483], ["Nb", "16f", 0.125, 0.383, 0.234], ["O", "16f", 0.014, 0.37, 0.001], ["O", "16f", 0.029, 0.375, 0.501], ["O", "16f", 0.124, 0.03, 0.743], ["O", "16f", 0.132, 0.016, 0.253]]}}, "values": {"volume_Å3_per_atom": 11.72, "density_g_per_cm3": 5.9, "formation_energy_eV_per_atom": -2.813, "band_gap_eV": 0.71, "least_direct_gap_eV": 0.8, "magnetic_order": "none"}, "measured": ["Measured at an unlisted temperature: a = 13.700 Å and c = 5.987 Å (Arkiv foer Kemi 19, 435, 1962; COD 1538349). The relaxed volume is 0.1% larger. In the measured cell, the relaxed fractional coordinates put every atom within 0.12 Å of its measured place."], "notes_on_the_results": {"notes": ["Relaxed NbO₂: space group I4_1/a, 48 atoms in the primitive cell, 11.72 Å³ per atom, 5.90 g/cm³", "Neighbours: Nb1 has 6 O at 1.92 to 2.15 Å and 1 Nb at 2.68 Å [NbO₆ octahedron, uneven bonds, angles 79 to 100°]. Nb2 has 6 O at 1.92 to 2.18 Å and 1 Nb at 2.68 Å [NbO₆ octahedron, uneven bonds, angles 78 to 97°]. O1 has 3 Nb (1 at 2.01, 1 at 2.03 and 1 at 2.07 Å). O2 has 3 Nb (1 at 1.92, 1 at 2.14 and 1 at 2.18 Å). O3 has 3 Nb (1 at 1.92, 1 at 2.15 and 1 at 2.18 Å). O4 has 3 Nb (1 at 2.01, 1 at 2.05 and 1 at 2.06 Å).", "Formation energy: −2.813 eV per atom, from bcc Nb (space group Im-3m) and O₂ molecules.", "Magnetism: no moments. No lower state came from starting with parallel or opposed spins.", "Band gap (SCAN): 0.71 eV, indirect, from a point near k = (0, 0, 0.52) to Γ. The least direct gap is 0.80 eV, at Γ. Here k is in the reciprocal axes of the conventional cell."]}, "run_times": {"this_calculation": ["The learned potential PET-MAD, first guess at the structure, which DFT may not use (48 atoms): 16 s on 4 vCPUs (Intel Xeon).", "VASP, SCAN single point, 4 runs (48 atoms): from 15 min (45 k-points) to 35 min (3×3×3 k-mesh, spin-polarised, light settings) on 16 vCPUs, summing to 1.8 h.", "VASP, SCAN single point (48 atoms, 24 k-points, light settings): 27 min on 4 vCPUs (AMD EPYC).", "The learned potential PET-OMat, finite-difference Hessian to precondition DFT's relaxation (48 atoms): 13 s on 4 vCPUs (Intel Xeon).", "VASP, SCAN relaxation (48 atoms, 24 k-points, 7 steps): 47 min on 16 vCPUs (AMD EPYC).", "VASP, SCAN single point with band energies (48 atoms, 45 k-points, bands at 44 k-points): 42 min on 16 vCPUs (AMD EPYC).", "Together these used 55 vCPU-hours."]}}